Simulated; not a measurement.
{"property": "capture of carriers at a defect's level", "host": "monoclinic HfO₂", "formula": "HfO2", "space_group": "P2_1/c", "defect": "Si on a site of Hf next to a vacancy of O", "symbol": "Si_Hf–v_O", "level": "(-1/-2)", "lies_on": "site 2 of O's 2 kinds (3 Hf at a mean 2.08 Å in the crystal)", "series": ["Capture at the levels of Si_Hf–v_O in monoclinic HfO₂", "Capture at the (-1/-2) level of Si_Hf in monoclinic HfO₂, alone and with a neighbouring defect", "Capture at the (-1/-2) level of v_O in monoclinic HfO₂, alone and with a neighbouring defect"], "method": "Every value is calculated by DFT, and not measured, in our plane-wave PAW DFT code. Each is under its method's name: the screened hybrid HSE06; DD-r²SCAN, which is r²SCAN with a share of 1/ε∞ = 0.22 of unscreened exact exchange; the middle-range hybrid HISS; or plain r²SCAN, whose gap is too narrow. The cell has 144 sites, on r²SCAN's lattice, with one mean-value k-point and smooth cutoffs centred on 510 eV (HSE06 and HISS) and 540 eV (DD-r²SCAN and r²SCAN). Each charge's start came from a search of many sites, shapes and spins in r²SCAN and HSE06, on an earlier build. HSE06 relaxed those starts. To find two states that a downhill path joins, one charge's structure is then given the other charge and relaxed. Each method relaxed both states at those spins, and followed each along the line through the minima, with closed shells kept unpolarised. Lower electronic states were searched for at both minima's structures, and not at the other points. The points take a looser SCF tolerance than the default, which moved a test's energy by under 0.2 meV. Where the carrier leaves its orbital on the defect, the difference of the two curves is extended as a straight line. Levels have Kumagai and Oba's correction (Phys. Rev. B 89, 195205), and count from that method's own band edges. The ions beyond the cell are added, as a second vibration that a point charge displaces, to the relaxation energies, Huang–Rhys factors, light, barriers and cross-sections. Cross-sections follow Alkauskas, Yan and Van de Walle (Phys. Rev. B 90, 075202), on each method's anharmonic curves. All take HSE06's electron–phonon coupling with the bands within 26 meV of the edge, uncorrected for the cell's charge, and a point charge's Sommerfeld factor at HSE06's harmonic mean mass. That analysis is by our own code. There is no spin–orbit coupling, dispersion term, vibrational entropy or narrowing of the gap by vibrations.", "lab_check": {"result": "This kind missed most of the marks that were set before it was compared with measurements. Only its levels passed. The figures are HSE06's, mostly for Si, Ge and GaN, and no gate oxide or silicon nitride was checked.", "levels": "Passed in HSE06 and DD-r²SCAN, and missed in the other two. 55 of 57 were found, and missed by 0.13 eV on average (10% of the gap), and by up to 0.67. DD-r²SCAN's missed by 0.13, HISS's by 0.18 and r²SCAN's by 0.28. Differences within a host missed by 0.14 eV, which is 90% of their mean size, though those over 0.2 eV had the right sign in 93% of pairs. The only three in oxides (Ga₂O₃ and ZnO) were all about 0.4 eV too shallow (34 to 71% of their depth). HSE06's gaps of GaN and AlN are 8% too narrow, and the other hybrids' 5 to 16% too wide. Oxides' gaps may be further off.", "relaxation_energies": "Missed. 20 were too large by 0.17 eV on average (53% of the measured mean), as an offset and not a factor, and the other hybrids' were larger still. In GaN about 0.07 eV of that comes from how the measured ones are defined. Changes within a host were good to 28%, and those over 0.1 eV had the right sign in 96% of pairs. Ten phonon energies were 37% too low, largely as they leave out the ions beyond the cell.", "light": "Missed. All 16 energies were too low, by 0.45 eV on average (17%; DD-r²SCAN's missed by 12% and HISS's by 11%) and by up to 1.3 in ZnO, though changes over 0.2 eV within a host all had the right sign. Ten widths in GaN were within 11% on average, but their order was unreliable.", "cross_sections": "Missed badly. 30 of 44 got a value. The 16 that release under three times their relaxation energy were off by a median factor of 10, and by up to 10⁵. The other 14 were off by a median factor of about 6,000, and by up to 10¹⁰ or more, nearly all too low, as were all 7 at attractive centres.", "barriers": "Missed. The cross-sections' own had a value for only 11, which missed by 0.02 eV on average, or as much as their size. Of the 16 classical barriers on the curves, 8 were under 0.1 eV, and the rest were 0.12 to 2.3 eV. So a high barrier or a small cross-section here doesn't show that the real capture is slow."}, "known_error": "A random sample, of 69 levels of 25 defects, was repeated in HSE06 in a cell about twice as large, at one k-point. In gaps over 2 eV the levels moved by 0.3% of the gap on average, the relaxation energies by 1.5% of their mean and the barriers by 5% of theirs. In narrower gaps those were 1.3%, 7% and 27%, the last mostly in a few cases. Cross-sections typically moved under twofold, but at worst by over 10⁵ (in Ge). By the later, fuller set of those repeats, about one in nine distances between the minima, and one in seven Huang–Rhys factors, moved by 10% or more. Searching 26 crossings in all coordinates changed their barriers by about 20% of their mean, and lowered 5 by over 0.1 eV. In a small cell, VASP's HSE06 repeated 172 sums of the two relaxation energies to 0.3% of their mean in the wider gaps, and to 0.5% in the narrower. In one more it ended in another electronic state, and was 55% higher. A barrier that rests on an extended curve is rough. Searching 61 defects again, with three times the random moves, found a lower state at 7 of their 183 stable charges (4%).", "definitions": "Q is the mass-weighted distance along the straight line from the higher charge's minimum (x = 0) to the lower's (x = 1). A charge's relaxation energy is its energy at the other's structure above its own minimum. Its phonon energy is from the cell's curvature along Q about that minimum, and its Huang–Rhys factor counts the phonons in its relaxation. A barrier on the curves is the least classical energy at which the two states meet, with the carrier at its band's edge. Tunnelling or a crossing off the line can make a real activation energy far lower, and a repulsive centre's field adds to it. Marcus's is (released − λ)²/4λ, for the mean relaxation energy λ, where the two are within twofold. A capture is inverted if it releases more than the final charge's relaxation energy. Light's energies are vertical ones, between the level and that band's edge. They're given where they lie in the gap and both charges keep the carrier on the defect, and don't show that it glows. A width is at half height, for a Gaussian. It takes one vibration along the line for all those in the cell, and so is narrower than they would give wherever soft and stiff ones both take part. A cross-section is for direct capture by many phonons alone, into one final structure, and is the coefficient over √(3kT/m), with the density-of-states mass. It leaves out capture through excited or hydrogen-like states, other vibrations, Auger capture and light, so a real one can be far larger. The carrier is taken to be in its band, though many oxides trap holes by themselves. A host's atom between the sites, with an empty site beside it, has sometimes just swung aside by about 1 Å, with its bonds whole. A small v is a vacancy.", "notes_with_values_in_HSE06_unless_they_name_another_method": ["In this host HSE06 traps a hole with no defect, about 0.11 eV from its band's edge. So a defect binds one only by as much as its level is deeper than that."], "band_gap_eV": {"HSE06": 5.72, "DD-r²SCAN": 6.58, "HISS": 6.58, "r²SCAN": 4.59}, "level_above_valence_band_eV": {"HSE06": 5.22, "DD-r²SCAN": 5.82, "HISS": 6.0, "r²SCAN": 4.47}, "distance_between_the_minima_u½Å": {"HSE06": 2.49, "DD-r²SCAN": 2.49, "HISS": 2.45, "r²SCAN": 2.49}, "longest_move_of_an_atom_Å": {"HSE06": 0.14, "DD-r²SCAN": 0.14, "HISS": 0.13, "r²SCAN": 0.14}, "part_of_each_relaxation_energy_from_ions_beyond_the_cell_eV": 0.28, "states": [{"charge": -1, "net_spin_μB": 1, "structure_in_HSE06": "One Si lies 0.84 Å from a 7-fold site of Hf, with 2 O at 1.69 to 1.73 Å and 1 Hf at 2.75 Å. A 3-fold site of O is empty, 1.42 Å from the Si.", "relaxation_energy_eV": {"HSE06": 0.82, "DD-r²SCAN": 0.85, "HISS": 0.88, "r²SCAN": 0.74}, "phonon_energy_meV": {"HSE06": 27, "DD-r²SCAN": 28, "HISS": 29, "r²SCAN": 25}, "Huang_Rhys_factor": {"HSE06": 23.0, "DD-r²SCAN": 24.0, "HISS": 24.0, "r²SCAN": 22.0}}, {"charge": -2, "net_spin_μB": 0, "structure_in_HSE06": "One Si lies 0.73 Å from a 7-fold site of Hf, with 2 O at 1.76 to 1.79 Å and 1 Hf at 2.82 Å. A 3-fold site of O is empty, 1.47 Å from the Si.", "relaxation_energy_eV": {"HSE06": 0.74, "DD-r²SCAN": 0.77, "HISS": 0.82, "r²SCAN": 0.63}, "phonon_energy_meV": {"HSE06": 26, "DD-r²SCAN": 26, "HISS": 28, "r²SCAN": 23}, "Huang_Rhys_factor": {"HSE06": 21.0, "DD-r²SCAN": 22.0, "HISS": 23.0, "r²SCAN": 19.0}}], "electron_capture": {"reaction": "Si_Hf–v_O(-1) + e⁻ → Si_Hf–v_O(-2)", "centre": "repulsive", "energy_released_eV": {"HSE06": 0.5, "DD-r²SCAN": 0.76, "HISS": 0.58, "r²SCAN": 0.12}, "barrier_on_the_curves_eV": {"HSE06": 0.02, "DD-r²SCAN": 0.0, "HISS": 0.02}, "Marcus's_barrier_eV": {"HSE06": 0.02, "DD-r²SCAN": 0.0, "HISS": 0.02, "r²SCAN": 0.12}, "absorbed_light_that_frees_the_carrier_eV": {"HSE06": 1.32, "DD-r²SCAN": 1.6, "HISS": 1.46, "r²SCAN": 0.85}, "direct_multiphonon_cross_section_at_300_K_cm²": {"HSE06": 1.9e-17, "DD-r²SCAN": 4.2e-17, "HISS": 1.9e-17, "r²SCAN": 4.4e-19}, "its_range_among_the_hybrids_in_decades": 0.3, "in_HSE06": {"coupling_eV_per_u½Å": 0.015, "coupling_taken_at": "Si_Hf–v_O(-2)", "Sommerfeld_factor_at_300_K": 0.009, "coefficient_at_300_K_cm³_per_s": 1.8e-10, "cross_section_cm²": {"150 K": 5e-18, "450 K": 3.4e-17}, "its_activation_energy_near_300_K_eV": 0.04}}, "hole_capture": {"reaction": "Si_Hf–v_O(-2) + h⁺ → Si_Hf–v_O(-1)", "centre": "attractive", "energy_released_eV": {"HSE06": 5.22, "DD-r²SCAN": 5.82, "HISS": 6.0, "r²SCAN": 4.47}, "barrier_on_the_curves_eV": {"HSE06": "over 2.5", "DD-r²SCAN": "over 2.5", "HISS": "over 2.5", "r²SCAN": "over 2.5"}, "Marcus's_barrier_eV": {"HSE06": "over 2.5", "DD-r²SCAN": "over 2.5", "HISS": "over 2.5", "r²SCAN": "over 2.5"}, "emitted_light_eV": {"HSE06": 4.4, "DD-r²SCAN": 4.98, "HISS": 5.11, "r²SCAN": 3.73}, "its_width_at_0_K_eV": {"HSE06": 0.46, "DD-r²SCAN": 0.47, "HISS": 0.48, "r²SCAN": 0.44}, "doubts_on_the_cross_section": "In HSE06 the capture releases over three times its relaxation energy, where one vibration gives far too little, and other routes usually take over. The coupling along the line is very weak, as it is where symmetry forbids it, so other vibrations, or a band just past the edge, may carry the capture. An attractive centre often captures much faster through its hydrogen-like states.", "direct_multiphonon_cross_section_at_300_K_cm²": {"HSE06": "under 1e-24", "DD-r²SCAN": "under 1e-24", "HISS": "under 1e-24", "r²SCAN": "under 1e-24"}, "in_HSE06": {"coupling_eV_per_u½Å": 0.0016, "coupling_taken_at": "Si_Hf–v_O(-1)", "Sommerfeld_factor_at_300_K": 30.0}}, "agreement_between_methods": {"the_level_lies": {"in the gap's upper half": "HSE06, DD-r²SCAN, HISS and r²SCAN"}, "the_lower_barrier_on_the_curves_is": {"the electron's": "HSE06, DD-r²SCAN, HISS and r²SCAN"}, "the_electron's_capture_is": {"not inverted": "HSE06, DD-r²SCAN, HISS and r²SCAN"}, "the_hole's_capture_is": {"inverted": "HSE06, DD-r²SCAN, HISS and r²SCAN"}, "range_of_λ_among_the_hybrids_as_percent_of_its_mean": 9}, "atoms_in_HSE06": {"orbital_that_takes_the_carrier": "By Löwdin's projections at x = 0.5 and one k-point, which can make like atoms differ, it has 52% on Si1 (mostly p), 15% on Hf2 (mostly d) and 8% on Hf1 (mostly d), and 3% on the half of the atoms that is furthest from the defect.", "bonds_and_near_distances_that_change_most_Å_from_-1_to_-2": ["O7–Hf1 2.150 → 2.320", "Hf2–Hf1 3.517 → 3.359", "Hf1–Si1 3.407 → 3.304", "O1–Si1 1.694 → 1.764", "Hf2–Si1 2.750 → 2.816", "O2–Si1 1.731 → 1.792", "Hf3–O3 2.199 → 2.139", "O7–Hf4 2.284 → 2.241"], "shortest_distances_between_a_vacancy's_neighbours_Å": ["Hf–Si 2.75 → 2.82 (3.31 in the perfect crystal)", "Hf–Si 3.41 → 3.30 (3.91 in the perfect crystal)", "Hf–Hf 3.52 → 3.36 (3.41 in the perfect crystal)"], "columns": "atom | place at x = 0, in Å from the defect's middle | move to x = 1, in Å | moments at x = 0 and 1, in μB | Bader charges likewise", "nearest_atoms": ["Si1 | -0.45 0.54 -0.07 | -0.10 -0.03 -0.06 | 0.47 0.00 | 1.28 0.97", "O1 | -0.02 1.95 -0.91 | 0.04 0.03 -0.01 | 0.04 0.00 | -1.55 -1.52", "O2 | -0.46 1.20 1.54 | 0.02 -0.01 0.00 | 0.03 0.00 | -1.54 -1.52", "Hf1 | 1.64 -2.08 -0.67 | -0.06 0.11 0.06 | 0.05 0.00 | 2.69 2.53", "Hf2 | 1.25 0.12 2.05 | 0.00 -0.01 -0.04 | 0.16 0.00 | 2.59 2.45", "O3 | 2.65 -1.03 0.97 | 0.10 0.00 0.04 | 0.02 0.00 | -1.44 -1.44", "O4 | 0.86 -1.35 -2.48 | -0.01 0.01 0.01 | 0.00 0.00 | -1.37 -1.37", "O5 | -0.13 -3.05 -0.86 | -0.01 0.00 0.00 | 0.00 0.00 | -1.37 -1.37", "O6 | 0.02 -1.38 2.64 | 0.01 -0.02 -0.01 | 0.00 0.00 | -1.38 -1.38", "O7 | 2.67 -3.57 -1.82 | 0.02 -0.02 -0.01 | 0.00 0.00 | -1.40 -1.41", "Hf3 | 3.40 -2.51 2.41 | 0.00 0.01 0.00 | 0.01 0.00 | 2.76 2.76", "Hf4 | 3.84 -4.66 -0.20 | -0.02 0.02 -0.01 | 0.00 0.00 | 2.77 2.76"]}, "curves_in_HSE06": {"columns": "x | Q in u½Å | the cell's energy in eV above its own minimum, of Si_Hf–v_O(-1) | of Si_Hf–v_O(-2). Brackets mark a point that the curve leaves out, as one charge's electrons are changing their state there or before it, and a dash one that wasn't obtained.", "points": ["-2.08 | -5.19 | 2.606 | –", "-1.55 | -3.87 | 1.412 | (2.438)", "-1.03 | -2.57 | 0.609 | (1.656)", "-0.51 | -1.27 | 0.144 | 0.987", "0.00 | 0.00 | 0.000 | 0.459", "0.25 | 0.62 | 0.034 | 0.263", "0.50 | 1.25 | 0.135 | 0.119", "0.75 | 1.87 | 0.302 | 0.030", "1.00 | 2.49 | 0.533 | 0.000", "1.54 | 3.85 | 1.250 | 0.145", "2.10 | 5.23 | 2.284 | 0.605", "2.66 | 6.64 | 3.634 | 1.402", "3.25 | 8.12 | 5.363 | 2.601"]}, "host_crystal": {"primitive_cell_Å": ["5.1136 0.0000 -0.0068", "0.0000 5.1816 0.0000", "-0.8647 0.0000 5.2237"], "supercell_matrix": [[-1, 2, -1], [1, 2, 1], [2, -1, -1]], "nearest_image_Å": 12.4, "means_over_directions_in_r²SCAN": {"optical_permittivity": 4.55, "static_permittivity": 17.6, "mean_longitudinal_optical_phonon_meV": 83}, "masses_of_one_band_and_valley_in_HSE06": {"electron": {"density_of_states": 1.6, "harmonic_mean": 1.3}, "hole": {"density_of_states": 3.1, "harmonic_mean": 2.7}}}, "run_times": ["HSE06 relaxation and search for lower electronic states in our DFT code, 3 runs (143 atoms): 33 to 41 s each on one H100.", "HSE06 in our DFT code: both charges' relaxations, the points of both curves, and the searches for lower electronic states (143 atoms): 244 s on one H100.", "HSE06 relaxation of the perfect supercell, and band edges in the primitive cell, in our DFT code (144 atoms): 19 s on one H200.", "HSE06 electron–phonon couplings with the band edges in our DFT code (143 atoms): 161 s on one H100.", "DD-r²SCAN in our DFT code: both charges' relaxations, the points of both curves, and the searches for lower electronic states (143 atoms): 317 s on one H100.", "DD-r²SCAN relaxation of the perfect supercell, and band edges in the primitive cell, in our DFT code (144 atoms): 17 s on one H200.", "HISS in our DFT code: both charges' relaxations, the points of both curves, and the searches for lower electronic states (143 atoms): 308 s on one H100.", "HISS relaxation of the perfect supercell, and band edges in the primitive cell, in our DFT code (144 atoms): 49 s on one H200.", "r²SCAN in our DFT code: both charges' relaxations, the points of both curves, and the searches for lower electronic states (143 atoms): 1,678 s on 32 vCPUs (AMD EPYC 9755).", "r²SCAN relaxation of the perfect supercell, and band edges in the primitive cell, in our DFT code (144 atoms): 20 s on 32 vCPUs (AMD EPYC)."]}